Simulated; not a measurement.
{"formula": "Eu2MgH6", "space_group": "P-3m1", "property": "phonon spectrum", "method": {"name": "harmonic phonons by finite displacements in r²SCAN", "program": "Our DFT code for the forces and phonopy 4.13 for the interpolation, with our own scripts for the force constants and sums", "known_error": "In our tests of r²SCAN, 11 of 136 crystals with a measured structure had an imaginary mode, and in 7 crystals whose lowest mode was at 20i to 73i cm⁻¹, VASP's lay within 9 cm⁻¹ of it."}, "notes": ["The force constants are from frozen waves at 6 distinct wavevectors, on a superlattice that is at least 10 Å across.", "The LO–TO splitting is from Born charges and ε∞ found by perturbation theory in our DFT code with PBEsol+U, on the crystal as relaxed in PBEsol+U, with a U of 8.8 eV on Eu, so the longitudinal modes and the highest frequency are less sure than the rest.", "The zone's boundary is listed only where a wave doubles the cell.", "The dispersion's lines are in the reciprocal axes of the conventional cell, and run from Γ up to the wave that doubles the primitive cell. A point with * is interpolated, which is least sure for the lowest branches, and can make a real mode imaginary. At ζ = 0 the longitudinal modes have their shift for that direction.", "A negative frequency is an imaginary one.", "The remaining notes are on the crystal's structure and ground state.", "r²SCAN can make the volume of a compound of divalent Eu 5% too small.", "r²SCAN puts europium's filled 4f states too high, so the real gap may be much wider than r²SCAN's.", "r²SCAN can choose the wrong magnetic order, or give one to a crystal that really has none."], "caution": "Some of these results are doubtful; see the notes after them.", "structure": {"cell": {"a": 5.382, "c": 4.068}, "sites": [["Eu", "2d", "1/3", "2/3", 0.2612], ["Mg", "1a", 0, 0, 0], ["H", "6i", 0.1797, 0.8203, 0.7627]], "relaxed_in": "r²SCAN", "starting_structure": "a calculated one from the Materials Project"}, "values": {"has_imaginary_modes": true, "most_imaginary_frequency_cm-1": -329, "most_imaginary_at": "Γ", "highest_frequency_cm-1": 1331, "optical_frequencies_at_gamma_cm-1": [-329, 79, 79, 98, 164, 216, 216, 502, 502, 622, 631, 654, 654, 801, 801, 852, 852, 946, 1069, 1069, 1196, 1198, 1198, 1324], "frequencies_at_zone_boundary_cm-1": {"L": [39, 60, 73, 74, 115, 124, 201, 212, 280, 376, 411, 524, 570, 609, 668, 805, 828, 863, 887, 928, 940, 1106, 1109, 1178, 1198, 1248, 1304], "M": [58, 66, 70, 74, 85, 104, 169, 185, 269, 373, 469, 579, 675, 685, 726, 739, 768, 823, 863, 878, 959, 1075, 1090, 1177, 1195, 1261, 1309], "A": [66, 66, 68, 68, 108, 114, 162, 198, 246, 246, 500, 500, 509, 515, 515, 778, 778, 867, 911, 911, 988, 1092, 1092, 1183, 1211, 1211, 1331]}, "dispersion_cm-1": {"(ζ, 0, 0)": {"ζ = 0": [-329, 0, 0, 0, 79, 79, 98, 164, 216, 267, 502, 622, 631, 654, 654, 777, 801, 801, 852, 891, 946, 1069, 1069, 1196, 1198, 1236, 1324], "ζ = 1/4*": [-155, 47, 48, 68, 78, 79, 94, 167, 247, 267, 497, 601, 645, 676, 697, 757, 784, 816, 858, 886, 951, 1071, 1076, 1189, 1197, 1247, 1317], "ζ = 1/2": [58, 66, 70, 74, 85, 104, 169, 185, 269, 373, 469, 579, 675, 685, 726, 739, 768, 823, 863, 878, 959, 1075, 1090, 1177, 1195, 1261, 1309]}, "(ζ, ζ, 0)": {"ζ = 0": [-329, 0, 0, 0, 79, 79, 98, 164, 216, 267, 502, 622, 631, 654, 654, 777, 801, 801, 852, 891, 946, 1069, 1069, 1196, 1198, 1236, 1324], "ζ = 1/3*": [51, 70, 70, 82, 82, 108, 168, 243, 243, 417, 537, 537, 680, 695, 695, 755, 755, 811, 869, 869, 963, 1082, 1119, 1119, 1242, 1242, 1307], "ζ = 1/2": [58, 66, 70, 74, 85, 104, 169, 185, 269, 373, 469, 579, 675, 685, 726, 739, 768, 823, 863, 878, 959, 1075, 1090, 1177, 1195, 1261, 1309]}, "(0, 0, ζ)": {"ζ = 0": [-329, 0, 0, 0, 79, 79, 98, 169, 216, 216, 502, 502, 622, 654, 654, 801, 801, 852, 852, 914, 946, 1069, 1069, 1198, 1198, 1244, 1324], "ζ = 1/4": [-244, 51, 51, 75, 75, 78, 106, 184, 223, 223, 458, 458, 580, 629, 629, 772, 772, 875, 892, 892, 966, 1080, 1080, 1206, 1206, 1207, 1328], "ζ = 1/2": [66, 66, 68, 68, 108, 114, 162, 198, 246, 246, 500, 500, 509, 515, 515, 778, 778, 867, 911, 911, 988, 1092, 1092, 1183, 1211, 1211, 1331]}}, "density_of_states": {"bin_width_cm-1": 100, "percent_of_modes": [17, 10, 6, 2, 5, 6, 6, 8, 10, 6, 5, 6, 7, 4], "percent_imaginary": 0.8}, "mean_frequency_cm-1": null, "zero_point_energy_meV_per_atom": null, "vibrational_entropy_J_per_K_mol_atoms": null, "isochoric_heat_capacity_J_per_K_mol_atoms": null}, "ground_state": {"method": "r²SCAN", "program": "our DFT code", "energy_above_hull_meV_per_atom": 7, "magnetic_order": "ferromagnetic"}, "notes_on_the_results": {"notes": ["There are imaginary modes at 2 of the 6 wavevectors that were calculated. The lowest calculated mode is 329i cm⁻¹ at Γ. It has 100% of its kinetic energy on H, and moves the atoms mostly perpendicular to c. H moves furthest. So the crystal would distort at 0 K, unless zero-point motion prevents it. Heat can make such a structure stable, which harmonic phonons can't show.", "The optical frequencies at Γ are without the shift of the longitudinal modes, which takes none above the highest.", "The sums over the modes don't count as values, since they need every mode to be real. With every imaginary mode, which is 0.8% of all, taken as a real one of the same size, the sums over the zone give a mean frequency of 615 cm⁻¹, a zero-point energy of 114.4 meV per atom, and at 298 K an entropy of 16.7 and a heat capacity of 13.4 J/(K·mol of atoms). The lowest gap in the spectrum runs from 988 to 1069 cm⁻¹.", "The forces are those of its calculated ferromagnetic order at 0 K."]}, "run_times": {"this_property": ["Our DFT code, r²SCAN single point (9 atoms, 576 k-points, spin-polarised): 18 s on 4 vCPUs (AMD EPYC).", "Our DFT code, r²SCAN single point, 42 runs (spin-polarised): from 17 s (9 atoms, 576 k-points) to 1.9 min (36 atoms, 144 k-points) on 16 vCPUs (AMD EPYC), summing to 36 min.", "Our DFT code, PBEsol+U single point, 2 runs (9 atoms, spin-polarised): 6 s (150 k-points) and 11 s (432 k-points) on 4 vCPUs (AMD EPYC).", "Our DFT code, PBEsol+U relaxation (9 atoms, 150 k-points, spin-polarised, 6 steps): 13 s on 4 vCPUs (AMD EPYC).", "Our DFT code, PBEsol+U single point with band energies, 3 runs (9 atoms, 432 k-points, spin-polarised): from 12 s (bands at 12 k-points) to 17 s (bands at 71 k-points) on 4 vCPUs (AMD EPYC), summing to 42 s.", "Our DFT code, PBEsol+U DFPT permittivity and Born charges with their ground state (9 atoms, 175 k-points, 704-point k-mesh for the density and further k-points of its own for the field's response, spin-polarised): 57 s on 16 vCPUs (AMD EPYC).", "phonopy, phonon spectrum and thermal properties from given force constants (9 atoms): 3 s on 4 vCPUs (Intel Xeon).", "phonopy, phonon density of states from given force constants (9 atoms): 2 s on 4 vCPUs (Intel Xeon).", "phonopy, phonon dispersion from given force constants (9 atoms): 2 s on 4 vCPUs (Intel Xeon).", "Together these used 10 vCPU-hours."]}}